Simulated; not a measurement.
{"formula": "Ti3Sn7O20", "space_group": "Cmmm", "property": "vacancy", "of": {"defect": "Sn vacancy", "site": ["Sn", "4l", 0, 0.5, 0.0995], "charge": 0}, "method": {"name": "r²SCAN supercell, relaxed in a fixed cell", "program": "dft", "known_error": "In 25 pure metals the vacancy's energy was 0.3 eV from the measured one on average and up to 1.1 eV off, and five vacancies other than O's in compounds with a gap were 0.2 to 1.1 eV too low; no alloy or metallic compound was checked, and of magnetic compounds only two oxides, whose O vacancies were 0.3 and 0.9 eV too high."}, "notes": ["It is in a supercell of 120 atoms that repeats every 9.4 Å.", "In the compound the chemical potential of Sn is at most its element's, and wherever it is lower, the vacancy costs less by as much.", "Only the neutral defect was calculated, though in a crystal with a gap a charged one may cost less.", "An element's sites are numbered in the order in which the structure lists them.", "The values leave out spin–orbit coupling.", "The remaining notes are on the crystal's structure and ground state.", "The gap in r²SCAN is typically 20 to 30% too narrow, by our tests."], "caution": "Some of these results are doubtful; see the notes after them.", "structure": {"cell": {"a": 6.657, "b": 6.662, "c": 15.678}, "sites": [["Ti", "2a", 0, 0, 0], ["Ti", "4l", 0, 0.5, 0.2995], ["Sn", "2c", 0.5, 0, 0.5], ["Sn", "4k", 0, 0, 0.1993], ["Sn", "4k", 0, 0, 0.3975], ["Sn", "4l", 0, 0.5, 0.0995], ["O", "4h", 0.1942, 0, 0.5], ["O", "4i", 0, 0.2972, 0], ["O", "8n", 0, 0.3088, 0.2032], ["O", "8n", 0, 0.3092, 0.3955], ["O", "8o", 0.1912, 0, 0.0959], ["O", "8o", 0.2029, 0, 0.2987]], "relaxed_in": "r²SCAN", "starting_structure": "a calculated one from the Materials Project"}, "values": {"formation_energy_with_its_atom_put_in_its_element_eV": 10.4, "element_as": "grey Sn (space group Fd-3m)", "change_of_net_moment_muB": 0.0}, "ground_state": {"method": "r²SCAN", "program": "dft", "energy_above_hull_meV_per_atom": 30, "magnetic_order": "none"}, "notes_on_the_results": {"notes": ["Those differ slightly, which adds to the error of any difference between the runs, and can by itself fail a check.", "Of the sites that DFT relaxed, the cheapest is Sn4. With no atom moved, it would take 14.35 eV in a run without spin, and perhaps far less with spin.", "Relaxing moves the nearest atoms: 6 O by between 1.20 Å inwards and 0.23 Å outwards. That counts only the distance from the site, and the whole move is up to 1.95 Å. The distances that shorten by 0.4 Å or more, to under 3.6 Å, are 1 O–O from 3.19 to 1.41 Å, 1 O–O from 2.88 to 1.48 Å, 1 O–Ti from 4.89 to 3.05 Å, 1 O–Sn from 3.70 to 3.10 Å, 1 O–Sn from 4.76 to 3.18 Å, 1 O–O from 2.95 to 2.38 Å and 3 more, which may include new bonds.", "The crystal's gap in r²SCAN is 2.38 eV, and the vacancy leaves 2.0 electrons in it, about 0.5 eV above the valence band.", "A learned potential (PET-OMat) gave DFT its first guesses. It also pushed the atoms around this vacancy to look for other minima, and the lowest that it reached in that way led DFT to a higher form. 25 further starting structures for DFT, on three of the sites, had a new bond or two between the vacancy's anions, or one anion moved into the empty site. One of the second kind gave the lowest form. Such a starting structure might lower another site too. Also relaxed: Sn4 from a pushed guess, 0.01 eV higher (its largest move is O's 1.81 Å and its shortest new contact is O–O at 1.22 Å); Sn4 from a starting structure with an anion in the empty site, 0.04 eV higher (its largest move is O's 2.01 Å, its shortest new contact is O–O at 1.40 Å and its highest filled level lies about 0.5 eV above the valence band); Sn2 from a pushed guess, 0.06 eV higher (its largest move is O's 1.45 Å and its shortest new contact is O–O at 1.22 Å); Sn2 from a starting structure with an anion in the empty site, 0.07 eV higher; Sn4 from a starting structure with bonded anions, 0.08 eV higher; Sn4 from a starting structure with bonded anions, 0.29 eV higher; Sn2 from a starting structure with an anion in the empty site, 0.36 eV higher; Sn4 from a starting structure with an anion in the empty site, 0.41 eV higher; Sn1 from a starting structure with an anion in the empty site, 0.47 eV higher; Sn1 from a pushed guess, 0.68 eV higher; Sn1 from a starting structure with bonded anions, 0.72 eV higher; Sn2 from a starting structure with bonded anions, 0.76 eV higher; and 17 more."]}, "run_times": {"this_property": ["The learned potential PET-OMat, relaxations of a supercell with a vacancy (119 atoms, 4 defect positions): 2.4 min on 16 vCPUs (AMD EPYC).", "r²SCAN relaxation in a fixed cell, 52 runs (4 k-points): from 22 s (119 atoms, 9 steps) to 5.4 min (119 atoms, spin-polarised, 18 steps) on 16 vCPUs, summing to 65 min.", "r²SCAN single point, 77 runs (119 atoms): from 9 s (4 k-points) to 3.8 min (16 k-points, spin-polarised) on 16 vCPUs, summing to 69 min.", "r²SCAN single point, 2 runs (30 atoms): 9 s (16 k-points) and 44 s (64 k-points) on 4 vCPUs (Intel Xeon).", "r²SCAN single point, 23 runs (119 atoms, 4 k-points, spin-polarised): 2.0 to 7.8 min each on 16 vCPUs, summing to 99 min.", "Together these used 63 vCPU-hours.", "Its runs, timed or not, include those on the perfect crystal, but not any shared ones behind its element's energy."]}}